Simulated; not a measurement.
{"formula": "TlCdFeCl5", "space_group": "C2/c", "property": "altermagnetism and spin splitting", "method": {"name": "r²SCAN+U+rVV10 (U = 2.5 eV on Fe)", "program": "dft", "known_error": "Its classing of a given order agreed with a second analysis for all 137 antiferromagnets in our tests, so it is as sure as the calculated order and structure."}, "notes": ["These values belong to the calculated collinear order, which may well not be the real one, and another order would have others.", "In the calculated order, spins are opposed in all of the Fe–Fe pairs at 5.30 Å and in none at 6.28 Å. The real crystal's pattern can be another.", "The values leave out spin–orbit coupling.", "The remaining notes are on the crystal's structure and ground state.", "In our tests on five chlorides and bromides, the gap in r²SCAN with a U was up to 1.5 eV too narrow.", "r²SCAN+U+rVV10 can choose the wrong magnetic order, or give one to a crystal that really has none."], "caution": "The crystal's structure or ground state is in some doubt; see the notes after the results.", "values": {"is_altermagnet": false, "largest_spin_moment_within_a_sphere_μB": 3.51}, "structure": {"cell": {"a": 8.58, "b": 11.717, "c": 9.231, "beta": 111}, "sites": [["Tl", "4e", 0, 0.3484, 0.25], ["Cd", "4a", 0, 0, 0], ["Fe", "4e", 0, 0.6815, 0.25], ["Cl", "4e", 0, 0.0841, 0.25], ["Cl", "8f", 0.1178, 0.205, 0.6105], ["Cl", "8f", 0.1832, 0.4266, 0.9513]], "relaxed_in": "r²SCAN+U+rVV10 (U = 2.5 eV on Fe)", "starting_structure": "a calculated one from the Alexandria database"}, "ground_state": {"method": "r²SCAN+U+rVV10", "program": "dft", "energy_above_hull_meV_per_atom": 59, "magnetic_order": "antiferromagnetic", "kind_of_order_is_decided_in_this_method": false}, "notes_on_the_results": {"notes": ["It isn't an altermagnet, since a translation takes one spin's atoms to the other's, which makes the two spins' bands the same at every k-point. None of the orders that were searched is one.", "The remaining notes are on the crystal's structure and ground state.", "The magnetic order is undecided, since the lowest states are too close to rank with confidence.", "The gap depends on the order: in r²SCAN+U+rVV10 and on the same k-points, another state, with a net moment of 4.0 μB per formula unit, has a gap that is 0.10 eV narrower."]}}